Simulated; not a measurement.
{"formula": "ZnCr2S4", "space_group": "Fd-3m", "property": "the electronic and static permittivities, Born charges and optical vibrations at Γ", "method": {"name": "the dielectric response, starting from the crystal as relaxed in HSE06+D3", "program": "our DFT code", "run_in": "HSE06+D3", "as_run": ["Our DFT code calculated the response to a field and the vibrations at Γ by perturbation theory in HSE06+D3, for the relaxed crystal, in its magnetic order. The force constants come from a coarser k-mesh than usual, on which soft polar vibrations come out too soft."], "by_quantity": ["birefringence: HSE06+D3, of the electrons alone, at long wavelengths; in size", "refractive index: HSE06+D3, of the electrons alone, at long wavelengths"], "in_general": "Perturbation theory gives the electronic permittivity and, except in most magnets, the Born charges. Where it can't take the ground state's functional, another stands in. Harmonic vibrations give the ions' part. Against measurements, r²SCAN's electronic permittivity was typically 5% off (HSE06's 2%), at worst 31% high or 66% low, and the top frequency 3%. Across 120 crystals, r²SCAN's static permittivity was typically 4% off below 20, and 21% above. Our DFT code gives the electrons' response and force constants. A repeat uses VASP. Our own scripts take slopes where runs give only forces or Berry phases, impose symmetry and sum rules, find the modes, and apply Gonze and Lee's formulas."}, "notes": ["Our DFT code calculated the response to a field and the vibrations at Γ by perturbation theory in HSE06+D3, for the relaxed crystal, in its magnetic order. The force constants come from a coarser k-mesh than usual, on which soft polar vibrations come out too soft."], "caution": "Some of these results are doubtful; see the notes after them.", "values": {"electronic_permittivity": 7.44, "static_permittivity": 10.0, "refractive_index": 2.728, "birefringence": 0, "lowest_optical_vibration_at_Γ_in_cm⁻¹": 130, "highest_vibration_at_Γ_without_the_longitudinal_shift_in_cm⁻¹": 398, "highest_vibration_at_Γ_with_the_longitudinal_shift_in_cm⁻¹": 413}, "structure": {"origin_choice": 2, "cell": {"a": 9.965}, "sites": [["Zn", "8a", 0.125, 0.125, 0.125], ["Cr", "16d", 0.5, 0.5, 0.5], ["S", "32e", 0.2593, 0.2593, 0.2593]], "relaxed_in": "HSE06+D3", "starting_structure": "a measured one from the Crystallography Open Database"}, "notes_on_the_results": {"notes": ["Electronic permittivity ε∞, with the ions held: 7.44. Well below the gap and above the vibrations, the mean gives a refractive index of 2.728.", "Born charges in e, as means over directions: Zn +2.26, Cr +2.24 (principal values +1.66, +1.66 and +3.41), S −1.69.", "Static permittivity, with the ions free and the cell held: 10.0. Of the 2.55 that the ions add to the mean, 1.41 comes from the vibration at 341 cm⁻¹ (kinetic energy 54% Cr and 46% S), 0.49 from that at 391 cm⁻¹ (60% S and 38% Cr) and 0.46 from that at 130 cm⁻¹ (51% Zn, 25% S and 24% Cr). The polar vibrations' mean frequency, weighted by what each adds and taken over inverse squares, is 237 cm⁻¹.", "Optical vibrations at Γ, without the longitudinal shift, in cm⁻¹: 130* (×3), 137 (×3), 141 (×3), 215 (×2), 251 (×3), 264 (×2), 264* (×3), 298 (×3), 317, 318 (×2), 318 (×3), 341* (×3), 358 (×3), 391* (×3), 392, 398. Those marked * are infrared-active. The lowest one's kinetic energy is 51% Zn, 25% S and 24% Cr, and the highest one's 100% S. With the field that a long polar wave brings, the highest frequency in any direction is 413 cm⁻¹, and that vibration's kinetic energy is 60% S and 37% Cr."], "on_the_method": {"caveats": ["D3's coefficients change steeply with this crystal's size, which may have given it a false cell, energy, modulus or magnetic order."]}}, "run_times": {"this_calculation": ["Our DFT code, HSE06+D3 DFPT Γ-point phonons with their ground state (14 atoms, 16 k-points, spin-polarised): 6.6 min on 16 vCPUs (Intel Xeon).", "Our DFT code, HSE06 single point (14 atoms, 3×3×3 k-mesh, spin-polarised): 12 s on 16 vCPUs (AMD EPYC).", "Our DFT code, HSE06 DFPT permittivity and Born charges with their ground state (14 atoms, 3×3×3 k-mesh, 6×6×6 k-mesh for the field's response in a reduced basis, 2×2×2 k-mesh for the exact exchange in that response, spin-polarised): 5.4 min on 32 vCPUs (AMD EPYC).", "Together these used 4.7 vCPU-hours."]}}